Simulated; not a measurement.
{"formula": "CrTi2Te6", "space_group": "P-3m1", "property": "magnetic moments under pressure", "method": {"name": "r²SCAN+rVV10, from cells of slightly less and more volume with the shape and atoms relaxed, at 0 K", "program": "dft", "known_error": "In our tests of r²SCAN on three strongly magnetic metals, the net moment's fall with pressure was within 12% of the measured one in two of them, but three times too small in YFe₂, and in 29 crystals whose d ln m/d ln V was 1 or more, another meta-GGA found no magnetic order in half, and typically differed by a factor of two in the rest."}, "notes": ["Its molecules, chains or layers are only weakly bound to one another, so the modulus, and any slope per GPa, is rough.", "The values leave out spin–orbit coupling.", "The remaining notes are on the crystal's structure and ground state.", "r²SCAN+rVV10 can give a metal moments that are too large, or that the real one lacks, and can choose the wrong order."], "caution": "The crystal's structure or ground state is in some doubt; see the notes after the results.", "values": {"log_moment_slope_with_log_volume": 0.39, "hydrostatic_bulk_modulus_GPa": 33.3}, "structure": {"cell": {"a": 3.804, "c": 19.255}, "sites": [["Cr", "1a", 0, 0, 0], ["Ti", "2c", 0, 0, 0.3299], ["Te", "2d", "1/3", "2/3", 0.0811], ["Te", "2d", "1/3", "2/3", 0.4172], ["Te", "2d", "1/3", "2/3", 0.7577]], "relaxed_in": "r²SCAN+rVV10", "starting_structure": "a calculated one, made by putting other elements into a structure from the Materials Project or the Crystallography Open Database and relaxing it with the learned potential PET-OMat"}, "ground_state": {"method": "r²SCAN+rVV10", "program": "dft", "energy_above_hull_meV_per_atom": 6, "magnetic_order": "ferromagnetic", "kind_of_order_is_decided_in_this_method": false}, "notes_on_the_results": {"notes": ["With 2% less and more volume (steps of 0.02 in ln V), and the shape and atoms relaxed, in the same magnetic order, the pressure changes by +0.72 and −0.61 GPa, which is a bulk modulus of 33.3 GPa. Each 1% of volume changes a by 0.21% and c by 0.58%.", "The integral of the spin density's size, which is 0.44 μB per atom, changes by −0.80% when squeezed and by +0.74% when stretched, so d ln m/d ln V is 0.39. The net moment changes by −0.010 and +0.007 μB per formula unit.", "The remaining notes are on the crystal's structure and ground state.", "The crystal's relaxation moved far from the starting structure.", "The crystal's relaxation began in space group P3m1 with 9 atoms in the primitive cell, and ended within 0.03 Å of the higher symmetry of space group P-3m1.", "The magnetic order is undecided, since the lowest states are too close to rank with confidence."]}, "run_times": {"this_property": ["r²SCAN+rVV10 relaxation in a fixed cell, 7 runs (9 atoms, 441 k-points, spin-polarised): from 27 s (2 steps) to 42 s (4 steps) on 16 vCPUs (AMD EPYC), summing to 3.9 min."]}}